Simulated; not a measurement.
{"step": "TiCpCl3* → TiCl3* + (Cp)*", "covered_by": "CH3CH(CH2)CH3*, 4 in the cell, or 2.9 a nm²", "abbreviations": {"CH3CH(CH2)CH3": "isobutyl, C4H9", "Cp": "cyclopentadienyl, C5H5"}, "face": "Al₃Ti(110)", "about": "Part of a network of reactions for the thermal atomic layer deposition of Al3Ti on itself. The slab was cut from the crystal at rev-vdW-DF2's lattice (a = 3.833, c = 8.610 Å), and is 8.1 Å thick, with its lowest 57% of atoms held and Al outermost. In rev-vdW-DF2 it had the lowest surface energy of 23 endings of 9 low-index faces that aren't polar, each in its smallest cell, at chemical potentials midway between those of the film's equilibria with its two neighbouring solids. In rev-vdW-DF2's tests of this slab with Cl, CO and an adatom, a finer k-mesh than the energies' moved an energy of adsorption by up to 0.03 eV (1.9%), a wider cell (where the site was the same) by 0.007 eV (0.5%), and more held layers by 0.07 eV (4.5%), where the percentages are of those energies' mean size.", "method": "Plane-wave PAW DFT in our DFT code. rev-vdW-DF2 made the structures and vibrations, from starts that learned potentials proposed, and r²SCAN+rVV10, optB88-vdW and RPBE are single points on those structures. optB88-vdW is close kin to rev-vdW-DF2, so their agreement shows little. RPBE has no dispersion, so it binds large fragments too weakly, to the slab and to each other. A star marks what is adsorbed. Energies are electronic, with no zero-point energy unless they say so. PET-MAD ran with D3 dispersion. The slab is Al66Ti18, with its lowest 48 atoms held, in a cell of 1.40 nm² by 27.5 Å, with a dipole correction. Its k-mesh is 2×2 shifted for structures and 3×3 shifted for energies, which are extrapolated from a Gaussian smearing of 0.2 eV. Each energy had a search for lower electronic states. rev-vdW-DF2's also tested for a magnet, and the other methods have spin only where it found one. In a bond or a structure the slab's atoms are marked (s) and the layer's (l), and z is from the slab's highest atom under the layer alone. Atoms count as bonded within 1.22 times the sum of their covalent radii plus 0.1 Å, and hollows of different stacking aren't told apart. Wavenumbers are with the slab held still, so by the reduced mass the stretch of a bond to one of its atoms is too low, by up to about half where that atom is much the lighter. The layer is held still too, so the stretch of a heavy atom's bond to one of its light atoms can be several times too low. The layer's copies are spectators, and whatever the equation names is added to them. Every structure has that same count, which stay whole on the slab but are arranged anew, and its energy is taken against the layer alone, as its own search arranged it, which needn't be the lowest way. What is added can squeeze the spectators into the rest of a small cell, which can cost more than on a wide face at this coverage. Only a metal atom that is added, bare or in a complex, may bond to spectators, and not if one of its ligands is their like. Any other bond to one counts as another species, and so as another step. Whether such a layer would form, or last at a process's temperature, isn't tested here. Each reactant and product is at its lowest found, in a cell of its own with the whole layer. But TiCpCl3* was sought by landing the free molecule, so a lower form may lie behind a barrier. A path may pass through such a form, and the values still count from the given one.", "the_layer_alone_in_rev-vdW-DF2": {"copies_by_their_bonds": {"C to 1 Al": 4}}, "search": "The learned potential PET-MAD began 32 scans, and refined the lowest. DFT tried 3 of its lowest paths, and a lower one may exist. Moves between sites, of the spectators too, are taken to be faster than the step.", "known_errors": ["Against 15 barriers of small molecules on Ru, Rh, Ir and NiAl, derived from measurements (three are those of functionals that match molecular beams, one of them RPBE), the mean absolute error was 0.41 eV (46% of the mean size) in rev-vdW-DF2, 0.50 (55%) in r²SCAN+rVV10, 0.35 (39%) in optB88-vdW and 0.16 (18%) in RPBE. On average rev-vdW-DF2 put the 7 from the gas 0.56 eV (77%) too low, the 5 splittings on the surface 0.29 eV (31%) too low and the 3 recombinations 0.28 eV (22%) too high. In rev-vdW-DF2, 29 differences between them of over 0.2 eV (0.87 on average) were 58% off, and 86% had the right sign. So rev-vdW-DF2 missed our pass mark (0.2 eV and 25%, with differences under 50% off and 85% right in sign). RPBE met it. Trends between faces are barely tested. No measured case had a halogen, a precursor or a large ligand, or was on Mo or a silicide.", "In all 26 whole reactions that were checked against tabulated enthalpies (of metal halides, carbonyls and RuO₄), all four methods put the way from the gaseous precursor to the film too far uphill, by a mean 1.6 to 1.9 eV a molecule (47% to 57% of the mean size). Their spread doesn't show this error, and how it's shared among the steps is unknown.", "That check is of clean faces. Among spectators only two values were checked, water's binding among O on Ru and CO's barrier to burning among O on Rh (with 0.44 of a layer, against the measured 0.5), and the mean absolute error was 0.18 eV (20% of the mean size) in rev-vdW-DF2, 0.33 (37%) in r²SCAN+rVV10, 0.18 (21%) in optB88-vdW and 0.27 (30%) in RPBE. These are too few for a pass.", "A lower arrangement may exist. A fragment that is no step's reactant has seldom had such a start.", "Of 161 random states and tops on covered faces, a search twice as long from another seed found one lower by over 0.1 eV for 29 (18%), by 1.12 eV at most, and only a higher one for 25. It found one for 1 of the 2 that had none.", "In 14 random cases with no spin in the narrower cells, VASP's r²SCAN+rVV10 gave the saddles' heights over their two ends within 0.008 eV of this program's on average (1.0% of their mean size), and 0.04 eV at worst."], "outcome": "The top is a saddle that was converged on DFT's forces, with a negative curvature along its mode. DFT relaxations from its two sides gave the structures before and after it. Those could stop at 0.05 eV/Å, so either may be a shelf and no true minimum.", "top_above_the_reactants_eV": {"covered": {"rev-vdW-DF2": 1.72, "r²SCAN+rVV10": 1.79, "optB88-vdW": 1.81, "RPBE": 2.49, "range": "0.77 eV, 39% of their mean size (0.09 eV without RPBE)"}}, "top_above_the_free_molecule_eV": {"covered": {"rev-vdW-DF2": 0.85, "r²SCAN+rVV10": 0.81, "optB88-vdW": 0.66, "RPBE": 3.25, "range": "2.59 eV, 186% of their mean size (0.19 eV without RPBE)", "signs": "agree"}}, "rates": {"about": "By transition-state theory, at kT/h over the highest in free energy of the top and the two sides, with no tunnelling, diffusion or count of equivalent paths. Where two fragments meet, a constant is per site, and is to be multiplied by both coverages. The adsorbate's atoms vibrate harmonically on a rigid slab, with imaginary modes and those under 50 cm⁻¹ raised to that, which understates the entropy of what is loosely bound. They leave out the layer's own vibrations and the entropy of its arrangements. The products apart have no energy here, so no rise to them is counted.", "°C": [200, 300, 400], "forward": {"rev-vdW-DF2_zero_point_change_to_the_top_eV": -0.07, "rev-vdW-DF2_prefactor_over_the_top_at_300_°C_per_s": "8.1e+11", "log10_rate_constant_per_s": {"rev-vdW-DF2": [-5.7, -2.6, -0.4], "r²SCAN+rVV10": [-6.4, -3.2, -0.9], "optB88-vdW": [-6.7, -3.4, -1.1], "RPBE": [-13.9, -9.3, -6.1], "range": [8.2, 6.7, 5.7], "range_without_RPBE": [1.0, 0.8, 0.7]}}, "from_the_gas": {"about": "Of an ideal gas that is trapped at every collision, and then either leaves or takes this step, on 15 sites a nm². It assumes a free way to where the path begins, which may be a ready hole in the layer, so the real chance may be orders of magnitude lower.", "collisions_per_site_and_s_at_10_Pa": [5500.0, 5000.0, 4600.0], "log10_chance_per_collision_if_the_way_in_is_free": {"rev-vdW-DF2": [-14.0, -12.4, -11.2], "r²SCAN+rVV10": [-13.6, -12.0, -10.8], "optB88-vdW": [-12.0, -10.7, -9.7], "RPBE": [-39.6, -33.4, -29.1], "range": [27.6, 22.7, 19.4], "range_without_RPBE": [2.0, 1.7, 1.5]}}}, "in_rev-vdW-DF2": {"apart": {"TiCpCl3*": "Cl to 1 Al (×3)"}, "along_the_path": {"before": {"eV_against_the_top_on_the_structures_mesh": -1.4, "parting_Ti1–C2_Å": 2.36, "bonded": "Cl to 1 Al (×3)"}, "top": {"eV_against_the_top_on_the_structures_mesh": 0.0, "parting_Ti1–C2_Å": 2.96, "bonded": "Ti to 4 Al and 1 Ti; Cl to 1 Al (×3)"}, "after": {"eV_against_the_top_on_the_structures_mesh": -0.06, "parting_Ti1–C2_Å": 3.97, "bonded": "Ti to 4 Al and 1 Ti; Cl to 1 Al (×3); Ti to a spectator's C; Ti to a spectator's H"}}, "at_the_top": {"bonds_to_the_slab_Å": {"Ti1–Al(s)": [2.93, 2.97, 3.08, 3.18], "Ti1–Ti(s)": [2.99], "Cl12–Al(s)": [2.3], "Cl13–Al(s)": [2.37], "Cl14–Al(s)": [2.33]}, "own_bonds_Å": {"C2–C4": 1.43, "C4–C6": 1.41, "C6–C8": 1.42, "C2–C10": 1.43, "C8–C10": 1.4, "Ti1–Cl12": 2.46, "Ti1–Cl13": 2.4, "Ti1–Cl14": 2.39}, "bader_charge_e": "not given, as its basins were doubtful", "work_function_eV": {"the_layer_alone": 4.42, "with_it": 4.83}, "moment_of_the_cell_μB": 0.13, "wavenumbers_cm-1": "51i 53 61 76 94 99 104 118 123 140 156 178 194 205 225 266 275 336 568 575 695 709 752 758 766 822 853 989 993 999 1024 1124 1248 1250 1261 1407 1435 3101 3111 3120 3130 3140", "to_the_nearest_spectators_Å": ["Ti1–H(l) 2.18", "Cl13–H(l) 2.58", "Cl12–H(l) 2.80"]}}, "notes": ["The clean face's top is no saddle.", "In RPBE the reactant lies above the free molecule at this structure, so barriers and rates from that state mean little there."], "doubts": ["Some of these results are doubtful; see the notes after them."], "notes_on_the_results": {"doubts": ["TiCpCl3* had the program's warning on its electronic state: unconfirmed state.", "TiCpCl3* on the clean face has a moment in r²SCAN+rVV10 that differs from rev-vdW-DF2's by over 2 μB, so that energy may include the slab's own magnetism.", "The clean face's top has a moment in r²SCAN+rVV10 that differs from rev-vdW-DF2's by over 2 μB, so that energy may include the slab's own magnetism."]}, "run_times": ["a search for a fragment's layers with the learned potential PET-MAD (214 atoms): 10,254 s on 16 vCPUs (AMD EPYC).", "anneals by molecular dynamics, and relaxations with a learned potential, and not DFT (136 atoms): 94 s on one shared H100.", "relaxations with a learned potential, and not DFT (136 atoms): 2 s on one shared H100.", "rev-vdW-DF2 relaxation of a slab in our DFT code, 5 runs (136 atoms): 94 to 312 s each on 16 vCPUs (AMD EPYC, Intel Xeon).", "rev-vdW-DF2 single point on a slab in our DFT code, with a search for lower electronic states, 2 runs (136 atoms): 35 to 221 s each on 16 vCPUs (AMD EPYC, Intel Xeon).", "a search for a fragment's poses with the learned potential PET-MAD (98 atoms): 446 s on 16 vCPUs (AMD EPYC).", "a search for a step's saddles with the learned potential PET-MAD, 2 runs (98 to 150 atoms): 2,672 to 4,908 s each on 16 vCPUs (AMD EPYC, Intel Xeon).", "a search for a fragment's poses among spectators with the learned potential PET-MAD (150 atoms): 777 s on 16 vCPUs (AMD EPYC).", "rev-vdW-DF2 search for a saddle and its ends in our DFT code, with the learned potential PET-MAD choosing the steps (150 atoms): 7,285 s on 16 vCPUs (Intel Xeon).", "r²SCAN+rVV10 single point on a slab in our DFT code, with a search for lower electronic states (136 atoms): 108 s on 16 vCPUs (AMD EPYC).", "optB88-vdW single point on a slab in our DFT code, with a search for lower electronic states (136 atoms): 45 s on 16 vCPUs (AMD EPYC).", "RPBE single point on a slab in our DFT code, with a search for lower electronic states (136 atoms): 49 s on 16 vCPUs (AMD EPYC).", "rev-vdW-DF2 single point on a slab in our DFT code, with a search for lower electronic states (150 atoms): 239 s on 32 vCPUs (Intel Xeon).", "r²SCAN+rVV10 single point on a slab in our DFT code, with a search for lower electronic states (150 atoms): 1,851 s on 32 vCPUs (Intel Xeon).", "optB88-vdW single point on a slab in our DFT code, with a search for lower electronic states (150 atoms): 366 s on 32 vCPUs (Intel Xeon).", "RPBE single point on a slab in our DFT code, with a search for lower electronic states (150 atoms): 206 s on 32 vCPUs (Intel Xeon).", "rev-vdW-DF2 force constants of an adsorbate by finite differences in our DFT code, 3 runs (150 atoms): 766 to 1,726 s each on 16 vCPUs (AMD EPYC, Intel Xeon)."]}